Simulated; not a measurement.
{"formula": "MgHf3Rh4", "space_group": "R-3m", "property": "Bader charges", "method": {"name": "r²SCAN, with Bader's analysis of the density", "program": "our DFT code", "known_error": "In our tests on over 100 crystals, our DFT code's and VASP's mean charges of an element differed by 0.01 e in the median, and by about 0.3 e at most, in perchlorates, where our DFT code's match a calculation with all the electrons."}, "notes": ["Sites are numbered by element in the order of the structure's list, and are given only where an element's atoms differ by 0.05 e or more.", "A Bader charge is not an oxidation state: in a salt it's usually smaller, and in an alloy it also counts how the atoms share the space.", "Our own script averages the atoms' charges, and gives any maximum of the density on a bond between two like atoms of a non-metal or metalloid to those atoms.", "Electrons between the atoms, as in an electride, count as an atom's unless the density has a maximum there.", "The values leave out spin–orbit coupling."], "values": {"mean_charges_e": {"Mg": 1.58, "Hf": 1.67, "Rh": -1.65}, "charges_of_unlike_sites_e": {"Rh1": -1.53, "Rh2": -1.77}, "mean_basin_volumes_Å3": {"Mg": 5.4, "Hf": 13.0, "Rh": 22.3}}, "structure": {"cell": {"a": 4.557, "c": 22.318}, "sites": [["Mg", "3a", 0, 0, 0], ["Hf", "3b", 0, 0, 0.5], ["Hf", "6c", 0, 0, 0.2546], ["Rh", "6c", 0, 0, 0.1283], ["Rh", "6c", 0, 0, 0.3785]], "relaxed_in": "r²SCAN", "starting_structure": "a calculated one from the Alexandria database"}, "ground_state": {"method": "r²SCAN", "program": "our DFT code", "energy_above_hull_meV_per_atom": 26, "magnetic_order": "none"}, "run_times": {"this_property": ["Our DFT code, r²SCAN single point with Bader charges (8 atoms, 864 k-points): 34 s on 4 vCPUs (AMD EPYC)."]}}